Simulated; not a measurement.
{"formula": "Nd3CuSnS7", "space_group": "P6_3", "property": "surface energy and band edges", "of": {"face": "(0 0 0 1)", "terminations": ["S, with 3 Nd at 1.19 Å beneath it as cut", "Sn, with 3 S at 1.06 Å beneath it as cut"]}, "method": {"name": "r²SCAN on a slab, with HSE06 for the band edges that are marked so", "program": "our DFT code", "known_error": "We haven't tested such a face's values against measurement."}, "notes": ["The surface stress is rough: in our test on one face of a metal, it went from 0.8 to 1.9 N/m with the mesh and the thickness.", "The cut isn't flat, but goes round some atoms.", "The cut breaks 6.8 Nd–S (2.89 to 3.15 Å) and 2.3 Sn–S (2.37 Å) bonds per nm², besides 3.4 Nd–S (3.61 Å) contacts, for the two new faces together.", "The slab's two sides differ, so its energy and stress are their means, and any pair of numbers is in the order of the terminations.", "The slab is bare and stoichiometric. A learned potential (PET-OMat) chose its cut and starting positions, from which r²SCAN relaxed it, with its middle held. A reconstruction may have been missed.", "The values leave out spin–orbit coupling.", "The remaining notes are on the crystal's structure and ground state.", "Nd is calculated as trivalent, with its 4f electrons held in the core, so their moment and levels are left out. Its PAW file is pslibrary's, regenerated with an added f projector that was set by agreement with VASP.", "r²SCAN puts Cu's and Ag's filled d levels too high, so such a compound's gap is typically 0.6 to 1.1 eV too narrow, and can close.", "The ground state's values with spin–orbit coupling are our DFT code's without it, plus the changes that VASP finds in r²SCAN, since our DFT code can't add it with our PAW files that hold 4f electrons in the core."], "caution": "Some of these results are doubtful; see the notes after them.", "values": {"mean_surface_energy_J_per_m2": 0.75, "ionisation_energy_eV": null, "electron_affinity_eV": null, "mean_tensile_surface_stress_averaged_over_directions_N_per_m": 0.7, "outer_atoms_move_out_from_slab_middle_A": [{"S": -0.23}, {"Sn": -0.42}]}, "structure": {"cell": {"a": 10.079, "c": 6.232}, "sites": [["Nd", "6c", 0.144, 0.3589, 0], ["Cu", "2a", 0, 0, 0.0827], ["Sn", "2b", "1/3", "2/3", 0.4294], ["S", "2b", "1/3", "2/3", 0.8096], ["S", "6c", 0.0875, 0.568, 0.26], ["S", "6c", 0.1054, 0.2545, 0.5607]], "relaxed_in": "r²SCAN", "starting_structure": "a calculated one from the Materials Project", "slab": {"atoms": 72, "thickness_A": 18.7, "surface_cell": {"a": 10.08, "b": 10.08, "gamma": 120.0}}}, "ground_state": {"method": "r²SCAN", "program": "our DFT code", "energy_above_hull_meV_per_atom": 0, "magnetic_order_without_4f_moments": "none"}, "notes_on_the_results": {"notes": ["Once relaxed, the slab seems to have an electric field inside, which tilts its levels from one face to the other. So its levels are unreliable, and aren't given as values.", "The slab has no gap, because its faces have states of their own or charge passes between them. Moments or a larger reconstruction could open a gap and lower the energy.", "Another cut of this face gives 0.72 J/m², as the mean of its two sides."]}, "run_times": {"this_property": ["The learned potential PET-OMat, first guess at the structure, which DFT may not use (24 atoms): 8 s on 4 vCPUs (Intel Xeon).", "The learned potential PET-OMat, screening and relaxations of candidate slabs, 4 runs (at most 128 atoms): from 65 s (1 face) to 7.5 min (13 faces) on 16 vCPUs, summing to 13 min.", "Our DFT code, r²SCAN relaxation in a fixed cell, 14 runs (cell with vacuum): from 28 s (48 atoms, 6 k-points, 4 steps) to 15 min (144 atoms, 12 k-points, 7 steps) on 16 vCPUs, summing to 36 min.", "Our DFT code, r²SCAN single point, 26 runs: from 14 s (48 atoms, 16 k-points) to 17 min (144 atoms, 24 k-points, cell with vacuum) on 16 vCPUs, summing to 63 min.", "Our DFT code, r²SCAN single point, 7 runs: from 16 s (24 atoms, 16 k-points) to 90 s (24 atoms, 40 k-points) on 4 vCPUs, summing to 4.7 min.", "Our DFT code, r²SCAN single point with band energies, 4 runs (8 k-points, bands at 14 k-points, cell with vacuum): from 93 s (72 atoms) to 3.1 min (96 atoms) on 16 vCPUs (AMD EPYC), summing to 9.1 min.", "Our DFT code, r²SCAN single point with band energies, 2 runs (24 atoms, bands at 1 k-point): 17 s (16 k-points) and 26 s (36 k-points) on 4 vCPUs (AMD EPYC).", "Our DFT code, HSE06 single point with band energies (24 atoms, 36 k-points, bands at 2 k-points): 2.2 min on 32 vCPUs (AMD EPYC).", "Our DFT code, HSE06 single point, 4 runs (cell with vacuum): from 19 min (48 atoms, 4 k-points) to 30 min (72 atoms, 2 k-points) on 16 vCPUs (AMD EPYC), summing to 90 min.", "Our DFT code, HSE06 single point, 2 runs (cell with vacuum): 12 min (72 atoms, 2 k-points) and 2.1 h (96 atoms, 4 k-points) on 32 vCPUs (AMD EPYC).", "Together these used 130 vCPU-hours.", "These runs were for 8 cuts of its faces together."]}}